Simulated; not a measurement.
{"formula": "C17H19IrOS", "space_group": "P-1", "property": "electric field gradients and quadrupole couplings", "method": {"name": "r²SCAN+rVV10", "program": "dft", "known_error": "These runs use's own PAW data, which differ from the ground state's."}, "notes": ["The gradients are for atoms at rest. Vzz is the tensor's principal value of largest size. A coupling is the size of eQVzz/h, for the isotope's tabulated quadrupole moment Q (Stone, IAEA, INDC(NDS)-0833, 2021). A site's number counts its element's sites in the structure's order.", "Spin–orbit coupling is left out, which can move the gradients at and beside Ir. In our tests it moved some heavy elements' by next to nothing, and Bi's in Bi₂Se₃ by over half.", "Our tests had no ²H. Where water or a CH₃, NH₃ or NH₄ group turns, a measured coupling is an average, and can be far smaller.", "The remaining notes are on the crystal's structure and ground state.", "In a crystal of molecules, the gap in r²SCAN+rVV10 was typically 35 to 45% narrower than by G₀W₀ in our tests."], "caution": "Some of these results are doubtful; see the notes after them.", "structure": {"cell": {"a": 8.724, "b": 9.242, "c": 10.257, "alpha": 67.29, "beta": 77.24, "gamma": 73.31}, "sites": [["Ir", "2i", 0.11, 0.3155, 0.1156], ["H", "2i", 0.0781, 0.6219, 0.5433], ["H", "2i", 0.0967, 0.0016, 0.0364], ["H", "2i", 0.1068, 0.8166, 0.4418], ["H", "2i", 0.1514, 0.8317, 0.1872], ["H", "2i", 0.15, 1.045, 0.6954], ["H", "2i", 0.1832, 0.8706, 0.8472], ["H", "2i", 0.2242, 0.6938, 0.5818], ["H", "2i", 0.1938, 0.3841, 0.4066], ["H", "2i", 0.2602, 0.8585, 0.6763], ["H", "2i", 0.3003, 0.9289, 0.0672], ["H", "2i", 0.2874, 0.189, 0.5094], ["H", "2i", 0.3327, 0.3754, 0.5933], ["H", "2i", 0.3392, 0.5859, 0.1715], ["H", "2i", 0.3866, 0.2896, 0.3422], ["H", "2i", 0.3948, 0.5956, 0.3952], ["H", "2i", 0.4582, 0.3816, 0.0381], ["H", "2i", 0.4833, 0.0155, 0.1195], ["H", "2i", 0.4934, 0.9382, 0.3039], ["H", "2i", 0.4867, 0.8625, 0.796], ["C", "2i", 0.0043, 0.8823, 0.7276], ["C", "2i", 0.0194, 0.204, 0.3517], ["C", "2i", 0.0814, 0.3662, 0.7942], ["C", "2i", 0.1042, 0.7274, 0.5496], ["C", "2i", 0.1511, 0.0566, 0.2025], ["C", "2i", 0.1768, 0.949, 0.119], ["C", "2i", 0.1583, 0.915, 0.7369], ["C", "2i", 0.1914, 0.1991, 0.331], ["C", "2i", 0.2456, 0.3617, 0.8092], ["C", "2i", 0.2722, 0.1013, 0.2461], ["C", "2i", 0.2693, 0.2695, 0.4003], ["C", "2i", 0.2772, 0.3575, 0.9398], ["C", "2i", 0.3634, 0.3755, 0.6901], ["C", "2i", 0.4294, 0.3786, 0.9417], ["C", "2i", 0.4498, 0.0466, 0.2159], ["C", "2i", 0.4554, 0.6023, 0.1775], ["C", "2i", 0.4867, 0.6068, 0.3036], ["O", "2i", 0.0367, 0.3582, 0.6935], ["S", "2i", 0.0642, 0.6021, 0.0556]], "relaxed_in": "r²SCAN+rVV10", "starting_structure": "a measured one from the Crystallography Open Database"}, "values": {"sites": {"Ir": {"Vzz_1e21_V_per_m2": -24.2, "asymmetry": 0.91, "Vzz_axis": "at 31° to its shortest bond (to C)", "isotope": "191Ir", "quadrupole_coupling_size_MHz": 478, "highest_NQR_line_MHz": 270}, "H1": {"Vzz_1e21_V_per_m2": 2.63, "asymmetry": 0.04, "isotope": "2H", "quadrupole_coupling_size_MHz": 0.182, "highest_NQR_line_MHz": 0.138}, "H2": {"Vzz_1e21_V_per_m2": 2.73, "asymmetry": 0.03, "isotope": "2H", "quadrupole_coupling_size_MHz": 0.189, "highest_NQR_line_MHz": 0.143}, "H3": {"Vzz_1e21_V_per_m2": 2.67, "asymmetry": 0.04, "isotope": "2H", "quadrupole_coupling_size_MHz": 0.184, "highest_NQR_line_MHz": 0.14}, "H4": {"Vzz_1e21_V_per_m2": 2.58, "asymmetry": 0.03, "isotope": "2H", "quadrupole_coupling_size_MHz": 0.179, "highest_NQR_line_MHz": 0.135}, "H5": {"Vzz_1e21_V_per_m2": 2.62, "asymmetry": 0.04, "isotope": "2H", "quadrupole_coupling_size_MHz": 0.181, "highest_NQR_line_MHz": 0.137}, "H6": {"Vzz_1e21_V_per_m2": 2.64, "asymmetry": 0.03, "isotope": "2H", "quadrupole_coupling_size_MHz": 0.182, "highest_NQR_line_MHz": 0.138}, "H7": {"Vzz_1e21_V_per_m2": 2.71, "asymmetry": 0.04, "isotope": "2H", "quadrupole_coupling_size_MHz": 0.187, "highest_NQR_line_MHz": 0.143}, "H8": {"Vzz_1e21_V_per_m2": 2.62, "asymmetry": 0.05, "isotope": "2H", "quadrupole_coupling_size_MHz": 0.181, "highest_NQR_line_MHz": 0.138}, "H9": {"Vzz_1e21_V_per_m2": 2.72, "asymmetry": 0.04, "isotope": "2H", "quadrupole_coupling_size_MHz": 0.188, "highest_NQR_line_MHz": 0.143}, "H10": {"Vzz_1e21_V_per_m2": 2.73, "asymmetry": 0.04, "isotope": "2H", "quadrupole_coupling_size_MHz": 0.189, "highest_NQR_line_MHz": 0.144}, "H11": {"Vzz_1e21_V_per_m2": 2.68, "asymmetry": 0.04, "isotope": "2H", "quadrupole_coupling_size_MHz": 0.185, "highest_NQR_line_MHz": 0.141}, "H12": {"Vzz_1e21_V_per_m2": 2.76, "asymmetry": 0.04, "isotope": "2H", "quadrupole_coupling_size_MHz": 0.191, "highest_NQR_line_MHz": 0.145}, "H13": {"Vzz_1e21_V_per_m2": 2.68, "asymmetry": 0.05, "isotope": "2H", "quadrupole_coupling_size_MHz": 0.185, "highest_NQR_line_MHz": 0.141}, "H14": {"Vzz_1e21_V_per_m2": 2.71, "asymmetry": 0.03, "isotope": "2H", "quadrupole_coupling_size_MHz": 0.187, "highest_NQR_line_MHz": 0.142}, "H15": {"Vzz_1e21_V_per_m2": 2.8, "asymmetry": 0.07, "isotope": "2H", "quadrupole_coupling_size_MHz": 0.193, "highest_NQR_line_MHz": 0.148}, "H16": {"Vzz_1e21_V_per_m2": 2.77, "asymmetry": 0.06, "isotope": "2H", "quadrupole_coupling_size_MHz": 0.192, "highest_NQR_line_MHz": 0.146}, "H17": {"Vzz_1e21_V_per_m2": 2.73, "asymmetry": 0.04, "isotope": "2H", "quadrupole_coupling_size_MHz": 0.189, "highest_NQR_line_MHz": 0.144}, "H18": {"Vzz_1e21_V_per_m2": 2.67, "asymmetry": 0.03, "isotope": "2H", "quadrupole_coupling_size_MHz": 0.184, "highest_NQR_line_MHz": 0.14}, "H19": {"Vzz_1e21_V_per_m2": 2.74, "asymmetry": 0.03, "isotope": "2H", "quadrupole_coupling_size_MHz": 0.189, "highest_NQR_line_MHz": 0.143}, "C1": {"Vzz_1e21_V_per_m2": 3.15, "asymmetry": 0.1}, "C2": {"Vzz_1e21_V_per_m2": 2.55, "asymmetry": 0.16}, "C3": {"Vzz_1e21_V_per_m2": 4.2, "asymmetry": 0.62}, "C4": {"Vzz_1e21_V_per_m2": 0.98, "asymmetry": 0.44}, "C5": {"Vzz_1e21_V_per_m2": 2.21, "asymmetry": 0.16}, "C6": {"Vzz_1e21_V_per_m2": 0.9, "asymmetry": 0.15}, "C7": {"Vzz_1e21_V_per_m2": 0.85, "asymmetry": 0.13}, "C8": {"Vzz_1e21_V_per_m2": 2.68, "asymmetry": 0.11}, "C9": {"Vzz_1e21_V_per_m2": 2.06, "asymmetry": 0.67}, "C10": {"Vzz_1e21_V_per_m2": 3.1, "asymmetry": 0.09}, "C11": {"Vzz_1e21_V_per_m2": 0.86, "asymmetry": 0.48}, "C12": {"Vzz_1e21_V_per_m2": 4.34, "asymmetry": 0.08}, "C13": {"Vzz_1e21_V_per_m2": 3.41, "asymmetry": 0.17}, "C14": {"Vzz_1e21_V_per_m2": 2.84, "asymmetry": 0.13}, "C15": {"Vzz_1e21_V_per_m2": 0.82, "asymmetry": 0.23}, "C16": {"Vzz_1e21_V_per_m2": 3.76, "asymmetry": 0.09}, "C17": {"Vzz_1e21_V_per_m2": 2.71, "asymmetry": 0.19}, "O": {"Vzz_1e21_V_per_m2": -14.6, "asymmetry": 0.16, "isotope": "17O", "quadrupole_coupling_size_MHz": 9.03, "highest_NQR_line_MHz": 2.7}, "S": {"Vzz_1e21_V_per_m2": -11.7, "asymmetry": 0.99, "isotope": "33S", "quadrupole_coupling_size_MHz": 19.6, "highest_NQR_line_MHz": 11.3}}}, "ground_state": {"method": "r²SCAN+rVV10", "program": "dft", "energy_above_hull_meV_per_atom": 151, "magnetic_order": "none"}, "notes_on_the_results": {"notes": ["By Löwdin's projections in the DFT code, Ir's d orbitals hold 7.73 electrons, and dxy + dx²−y² − (dxz + dyz)/2 − dz² is −0.23, with z along the axis of Vzz. These counts move charge from anions to cations, so they compare only between sites with like neighbours, and to about 0.03 electron. A positive imbalance makes Vzz more positive, but uneven p orbitals, which aren't counted, often outweigh it.", "The gradient at Ir is less sure than the known error says.", "Where the asymmetry is near 1, Vzz's sign and axis say little."]}, "run_times": {"this_property": ["r²SCAN+rVV10 single point with electric field gradients (78 atoms, 64 k-points): 1.7 min on 4 vCPUs (Intel Xeon).", "r²SCAN+rVV10 single point (78 atoms, 64 k-points): 68 s on 16 vCPUs (Intel Xeon).", "Together these used 25 vCPU-minutes."]}}